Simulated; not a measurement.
{"formula": "NaBH4", "space_group": "Pnma", "property": "band gap", "method": {"name": "HSE06, without phonons or spin–orbit coupling, but for the values that name the coupling", "program": "dft"}, "values": {"band_gap_eV": 7.85, "gap_type": "direct", "valence_top_at": "Γ", "conduction_bottom_at": "Γ", "least_direct_gap_eV": 7.85, "band_gap_with_spin_orbit_eV": 7.85}, "structure": {"cell": {"a": 8.22, "b": 4.326, "c": 6.006}, "sites": [["Na", "4c", 0.1329, 0.25, 0.237], ["B", "4c", 0.1082, 0.25, 0.735], ["H", "4c", 0.2244, 0.25, 0.6093], ["H", "4c", 0.4818, 0.25, 0.8713], ["H", "8d", 0.1148, 0.021, 0.8528]], "relaxed_in": "r²SCAN", "starting_structure": "a calculated one from the Materials Project"}, "ground_state": {"method": "r²SCAN", "program": "dft", "energy_above_hull_meV_per_atom": 0, "band_gap_eV": 7.06, "magnetic_order": "none"}, "notes_on_the_results": {"notes": ["Spin–orbit coupling doesn't change the gap in r²SCAN on this structure, and so is taken not to change HSE06's."], "on_the_method": {"known_error": "In our tests on 19 crystals other than halides to which it gave over 6 eV, HSE06 missed the measured gap, mostly an edge of absorption, by 0.65 eV on average, and was usually too narrow."}}, "run_times": {"this_property": ["HSE06 single point with band energies (24 atoms, 45 k-points, bands at 7 k-points): 10 s on 16 vCPUs (AMD EPYC).", "r²SCAN+SOC single point with band energies (24 atoms, 54 k-points, with a search for the band edges over many further k-points): 8 s on 16 vCPUs (AMD EPYC).", "Together these used 4.8 vCPU-minutes.", "Of these, the runs added for a study of the band edges with spin–orbit coupling (methods run: r²SCAN+SOC) used 2.1 vCPU-minutes.", "A calculation may also rest on runs that weren't added for it."]}}